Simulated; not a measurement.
{"formula": "CsCrI3", "space_group": "Pbcn", "property": "electric field gradients and quadrupole couplings", "method": {"name": "r²SCAN+U+rVV10 (U = 1 eV on Cr)", "program": "dft", "known_error": "In our tests on 74 crystals, none a known magnet or with a U, 83 quadrupole couplings lay typically 10% from the measured ones, but small ones can be far off, and in four salts with nearly degenerate d orbitals Fe's Mössbauer splittings were mostly 1.6 to 3 times too large."}, "notes": ["The gradients are for atoms at rest. Vzz is the tensor's principal value of largest size. A coupling is the size of eQVzz/h, for the isotope's tabulated quadrupole moment Q (Stone, IAEA, INDC(NDS)-0833, 2021). A site's number counts its element's sites in the structure's order.", "Spin–orbit coupling is left out, which can move the gradients at and beside I. In our tests it moved some heavy elements' by next to nothing, and Bi's in Bi₂Se₃ by over half.", "The gradients are those of the magnetic state, whose order, uneven filling of the orbitals or slight distortion can give a site a gradient or an asymmetry that the structure's symmetry forbids. Where it makes a site's atoms differ, the largest is given. An NQR line leaves out the hyperfine field of that order, which would split it.", "The remaining notes are on the crystal's structure and ground state.", "In our tests on five chlorides and bromides, the gap in r²SCAN with a U was up to 1.5 eV too narrow.", "r²SCAN+U+rVV10 can choose the wrong magnetic order, or give one to a crystal that really has none."], "caution": "The crystal's structure or ground state is in some doubt; see the notes after the results.", "structure": {"cell": {"a": 8.145, "b": 13.855, "c": 6.936}, "sites": [["Cs", "4c", 0, 0.3357, 0.25], ["Cr", "4a", 0, 0, 0], ["I", "4c", 0, 0.841, 0.25], ["I", "8d", 0.25, 0.0858, 0.2122]], "relaxed_in": "r²SCAN+U+rVV10 (U = 1 eV on Cr)", "starting_structure": "a calculated one from the Materials Project"}, "values": {"sites": {"Cs": {"Vzz_1e21_V_per_m2": 3.19, "asymmetry": 0.11, "isotope": "133Cs", "quadrupole_coupling_size_MHz": 0.265, "highest_NQR_line_MHz": 0.057}, "Cr": {"Vzz_1e21_V_per_m2": -6.65, "asymmetry": 0.39, "isotope": "53Cr", "quadrupole_coupling_size_MHz": 24.1, "highest_NQR_line_MHz": 12.4}, "I1": {"Vzz_1e21_V_per_m2": -26.1, "asymmetry": 0.33, "Vzz_axis": "at 86° to its shortest bond (to Cr)", "isotope": "127I", "quadrupole_coupling_size_MHz": 435, "highest_NQR_line_MHz": 128}, "I2": {"Vzz_1e21_V_per_m2": 23.3, "asymmetry": 0.61, "Vzz_axis": "towards a neighbouring Cr", "isotope": "127I", "quadrupole_coupling_size_MHz": 387, "highest_NQR_line_MHz": 109}}}, "ground_state": {"method": "r²SCAN+U+rVV10", "program": "dft", "energy_above_hull_meV_per_atom": 0, "magnetic_order": "antiferromagnetic"}, "notes_on_the_results": {"notes": ["By Löwdin's projections, I1's p orbital along the axis of Vzz holds 1.87 electrons, and the two across it 1.74 each on average; I2's p orbital along the axis of Vzz holds 1.71 electrons, and the two across it 1.84 each on average. These counts move charge from anions to cations, so they compare only between sites with like neighbours, and to about 0.03 electron. In our tests an imbalance of under 0.2 electron followed the gradient poorly.", "The remaining notes are on the crystal's structure and ground state.", "The electrons with a U may settle in several states, and this is the lowest that a search found in this cell."]}, "run_times": {"this_property": ["r²SCAN+U+rVV10 single point with electric field gradients (20 atoms, 48 k-points, spin-polarised): 84 s on 16 vCPUs (AMD EPYC).", "r²SCAN+U+rVV10 single point (20 atoms, 48 k-points, spin-polarised): 2.0 min on 16 vCPUs (AMD EPYC).", "Together these used 54 vCPU-minutes."]}}